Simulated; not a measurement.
{"material": "Cu₁₁Sb₃ with Pd on 2 of 22 Cu sites", "family": "alloyed compounds of solder joints and wire bonds", "design": {"compound": "Cu11Sb3", "pad_additive": "Pd", "pad_percent": 10, "solder_additive": "none", "solder_percent": 30}, "formula": "Cu10PdSb3", "started_from": "a structure of the plain compound from a list of calculated crystals, which a learned potential may have relaxed", "space_group_of_that_start": "Amm2", "method": "r²SCAN, at 0 K, with the cell and atoms relaxed and without spin–orbit coupling", "check_against_measurements": {"summary": "For plain compounds the change of volume passed its check against diffraction, where differences between two missed by 1.6 percentage points (root mean square, 106 crystals), or 2.1 for those of Fe and Co (19). So did an additive's effect on it in alloys without Fe or Co, missing by 0.8 in 10 series. The heat was compared with calorimetry on 52 crystals, and on 11 additions, whose effects it missed by 3.7 kJ for each mole of atoms, against a bar of 2.5, and the energy above rivals is unchecked.", "properties": {"change of volume": {"bar": "missed, with an error in an additive's effect of 1.01 percentage points in alloys with Fe or Co, the only ones that missed, against a bar of 1 and 1.7 for predicting no change", "least_change_taken_as_resolved": "2.2 percentage points"}, "heat of reaction": {"bar": "missed, with an error in a change of 11 kJ for each mole of atoms, against a bar of 8 and 27 for predicting no change", "least_change_taken_as_resolved": "11.1 kJ/mol of atoms"}}}, "warnings": "The compound is in the lowest of the ordered structures that were tried, which isn't always the one that is known, and it may form only when hot or under pressure. Most measured compounds of Cu, Ni, Fe and Co give out more heat than is calculated, so a positive heat needn't mean that one doesn't form. The rivals are the elements and a list of binary compounds, calculated in the same way, with no solid solutions or ternary compounds. Phonons aren't tested.", "volume_change_on_forming_from_the_solid_elements_percent": -11.47, "heat_of_formation_kJ_per_mole_of_atoms": 2.22, "energy_above_its_rivals_kJ_per_mole_of_atoms": 9.43, "rivals_lowest_mixture_by_shares_of_the_atoms": {"Cu": 0.714, "Sb": 0.071, "PdSb2": 0.214}, "largest_move_of_an_atom_on_relaxing_angstrom": 0.11, "largest_strain_of_the_cells_shape_percent": 1.4, "passes_the_test_of_stability": true, "test_of_stability": "On relaxing, no atom moves by over 0.6 Å and the cell's shape strains by at most 12%. The crystal also lies at most 5 kJ for each mole of atoms above its rivals, or, if the compound without additives already lies above its own rivals, at most 5 kJ more than that.", "volume_cubic_angstrom_per_atom": 14.173, "density_g_per_cm3": 9.266, "structure_before_relaxing": {"cell_angstrom": [[4.3106, 0.0, 0.0], [0.0, 9.6031, 2.405], [0.0, -9.6031, 2.405]], "symbols": ["Pd", "Cu", "Cu", "Cu", "Cu", "Cu", "Cu", "Cu", "Cu", "Cu", "Cu", "Sb", "Sb", "Sb"], "fractional_positions": [[0.0, 0.1965, 0.1965], [0.0, 0.57704, 0.72293], [0.0, 0.72293, 0.57704], [0.0, 0.44648, 0.87437], [0.0, 0.87437, 0.44648], [0.5, 0.2723, 0.41891], [0.5, 0.41891, 0.2723], [0.5, 0.12731, 0.56714], [0.5, 0.56714, 0.12731], [0.5, 0.6548, 0.95031], [0.5, 0.95031, 0.6548], [0.5, 0.83452, 0.83452], [0.0, 0.01288, 0.30451], [0.0, 0.30451, 0.01288]]}, "structure_after_relaxing": {"cell_angstrom": [[4.2704, 0.0, -0.0], [-0.0, 9.729, 2.3879], [-0.0, -9.729, 2.3879]], "symbols": ["Pd", "Cu", "Cu", "Cu", "Cu", "Cu", "Cu", "Cu", "Cu", "Cu", "Cu", "Sb", "Sb", "Sb"], "fractional_positions": [[-0.0, 0.18484, 0.18484], [0.0, 0.58224, 0.73813], [-0.0, 0.73813, 0.58224], [-0.0, 0.44102, 0.87297], [0.0, 0.87297, 0.44102], [0.5, 0.28486, 0.43992], [0.5, 0.43992, 0.28486], [0.5, 0.11584, 0.55253], [0.5, 0.55253, 0.11584], [0.5, 0.65318, 0.95824], [0.5, 0.95824, 0.65318], [0.5, 0.82037, 0.82037], [0.0, 0.01262, 0.30322], [-0.0, 0.30322, 0.01262]]}, "additives_sites": "One ordered arrangement, the lowest that the learned potential PET-MAD found on relaxing candidates. It also gave the starting volume.", "unused_percentage": "Where the design's additive is \"none\", nothing is added, and the percentage beside it has no effect.", "run_times": ["search of arrangements with the learned potential PET-MAD (28 atoms): 53 s on 16 vCPUs (AMD EPYC).", "r²SCAN relaxation of the cell, 2 runs (14 atoms): 238 to 679 s each on 16 vCPUs (Intel Xeon).", "r²SCAN bands in the DFT code (14 atoms): 42 s on 16 vCPUs (AMD EPYC)."]}